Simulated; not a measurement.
{"formula": "Sr6CaMg", "space_group": "I4/mmm", "property": "relaxed structure and formation energy", "method": {"name": "r²SCAN", "program": "dft", "known_error": "On alloys and other crystals with few anions or none in our tests, it missed measured formation enthalpies by 0.05 eV per atom and volumes by 1.5% on average. Its competing phases and elements may have used any of our builds. Put on one zero, their energies agreed within 0.13 meV per atom in nine of ten, but about one magnetic run in fifty ended in another state."}, "notes": ["A learned potential took the relaxation's first steps, and DFT finished it. No distortion of lower symmetry was looked for, except any that an order of spins or orbitals brings, so the crystal may be unstable against one.", "The hull is built from a list of measured and predicted phases of these elements, in the same method. Most of those were relaxed by a learned potential and then loosely by DFT, which in a few left the potential's cell as it was.", "The states at the Fermi level are averaged over about 0.1 eV.", "A label such as Sr1 counts that element's sites, in the structure's order.", "The formation energy is relative to fcc Sr (ferromagnetic in r²SCAN, unlike the real metal; the moments lower that metal by about 8 meV per Sr atom), fcc Ca and hcp Mg.", "Our list of phases has no other structure of this formula, so none was compared."], "caution": "Some of these results are doubtful; see the notes after them.", "values": {"formation_energy_eV_per_atom": 0.025, "energy_above_hull_meV_per_atom": 52, "cohesive_energy_eV_per_atom": 1.8, "band_gap_eV": 0.0, "states_at_fermi_level_per_eV_per_atom": 0.91, "unenhanced_sommerfeld_coefficient_mJ_per_K2_per_mol_of_atoms": 2.14, "density_g_per_cm3": 2.45, "volume_Å3_per_atom": 49.96, "magnetic_order": "ferromagnetic", "kind_of_order_is_decided_in_this_method": false, "net_moment_μB_per_formula_unit": 1.72, "dimensions_of_bonding": 3, "is_polar": false, "nearest_neighbours_Å": {"Sr–Ca": 3.82, "Sr–Mg": 3.82, "Sr–Sr": 4.28}, "neighbours": {"Sr1": "12 Sr (4 at 4.28, 4 at 4.33 and 4 at 4.37 Å) [cuboctahedron]", "Sr2": "2 Ca at 3.82 Å, 2 Mg at 3.82 Å and 8 Sr (2 at 4.28, 4 at 4.33 and 2 at 4.37 Å)", "Ca": "8 Sr at 3.82 Å", "Mg": "8 Sr at 3.82 Å"}, "lowest_mixture_of_other_formulas": [{"formula": "Sr", "share_of_atoms": 0.625}, {"formula": "CaMg2", "space_group": "P6_3/mmc", "share_of_atoms": 0.188, "formation_energy_eV_per_atom": -0.131, "structure_is_from": "the Materials Project"}, {"formula": "Sr2Ca", "space_group": "P-3m1", "share_of_atoms": 0.188, "formation_energy_eV_per_atom": -0.01, "structure_is_from": "our own calculations"}], "energy_above_that_mixture_meV_per_atom": 52}, "structure": {"cell": {"a": 6.121, "c": 21.336}, "sites": [["Sr", "4e", 0, 0, 0.2472], ["Sr", "8g", 0, 0.5, 0.1069], ["Ca", "2a", 0, 0, 0], ["Mg", "2b", 0, 0, 0.5]], "relaxed_in": "r²SCAN", "before_relaxation": {"source": "a calculated one from the Alexandria database", "space_group": "I4/mmm", "cell": {"a": 6.045, "c": 21.163}, "sites": [["Sr", "4e", 0, 0, 0.2471], ["Sr", "8g", 0, 0.5, 0.1081], ["Ca", "2a", 0, 0, 0], ["Mg", "2b", 0, 0, 0.5]]}}, "notes_on_the_results": {"notes": ["The magnetic order is undecided, since a rougher run with opposed spins, which are slight within the atomic spheres, ended near or below parallel spins and wasn't followed up. DFT often gives a metal weak moments that the real one lacks, so this one's may not be real."]}, "run_times": {"relaxation_and_ground_state": ["The learned potential PET-MAD, first guess at the structure, which DFT may not use (8 atoms): 13 s on 4 vCPUs (AMD EPYC).", "r²SCAN single point, 5 runs (8 atoms): from 7 s (100 k-points, light settings) to 39 s (128 k-points, spin-polarised, light settings) on 4 vCPUs, summing to 2.0 min.", "r²SCAN single point, 2 runs (16 atoms, spin-polarised, light settings): 19 s (50 k-points) and 42 s (64 k-points) on 16 vCPUs (AMD EPYC).", "r²SCAN relaxation, 3 runs (8 atoms): from 16 s (243 k-points, 7 steps) to 38 s (243 k-points, spin-polarised, 5 steps) on 16 vCPUs (AMD EPYC), summing to 91 s.", "r²SCAN single point with band energies (8 atoms, 243 k-points, bands at 60 k-points, spin-polarised): 26 s on 16 vCPUs (AMD EPYC).", "Together these used 56 vCPU-minutes."]}}